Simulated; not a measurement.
{"material": "bilayer VAgP₂Se₆", "family": "van der Waals bilayers", "design": {"layer": "VAgP2Se6"}, "joint": "bilayer VAgP₂Se₆", "method": "Two layers in vacuum, at 0 K, with their atoms and lattice relaxed in r²SCAN+rVV10 (PAW, 500 eV, and 700 eV for the lattice). They are also pressed up to 1.2 Å closer and relaxed again, and the lower minimum is kept. Stiffnesses are those between the layers' centres of mass, with each plane of atoms free to move as a whole, and that for shear is the mean of two directions. The parted layers keep the joint's lattice. Where a crystal has two unlike gaps that alternate, only one is calculated. Band gaps are found on a k-mesh, where any spin–orbit shift is r²SCAN's, and any shift to HSE06 is interpolated from a mesh that may be coarser. Energies and forces have no spin–orbit coupling or dipole correction. No other stacking, magnetic order or charge-density wave is sought.", "check_against_measurements": {"summary": "Against the shear modes of few-layer graphene, hBN and 18 stacks of chalcogenides, measured by Raman scattering or pump and probe, the mean shear stiffness was 38% off in a change between two of them, and it met the check's bar only without Bi₂Te₃ (Zhao et al., 2014), which had been set aside beforehand. It was too low in every case, and by 26 to 62% in the tellurides, among them MnBi₂Te₄ (Bartram et al., 2022), the only magnet or ternary, and one crystal's softer direction was threefold off (Froehlicher et al., 2017). Against breathing modes the normal stiffness was too low in 17 of 20 crystals, and most of its error is from Bi₂Te₃ and MnBi₂Te₄, whose measurements others contradict. The gap was 0.15 Å wider on average than 26 bulk crystals' (Crystallography Open Database), or 0.08 Å without the four whose outermost atoms are pnictogens. The work of separation missed its bar, and at 0.19 J/m² off in a change did no better than predicting none.", "properties": {"shear stiffness": {"bar": "met", "least_change_taken_as_resolved": "40%"}, "normal stiffness": {"bar": "missed, with an error in a change of 76% on all 20 crystals, against a bar of 28%, and 104% for predicting no change", "least_change_taken_as_resolved": "80%"}, "gap between the layers": {"bar": "missed, with an error in a change of 0.33 Å, against a bar of 0.15, and 0.64 for predicting no change", "least_change_taken_as_resolved": "0.35 Å"}}, "failed": {"work of separation": "an error in a change of 0.19 J/m², against a bar of 0.10 and 0.19 for predicting no change"}}, "start": "The layers began as they lie in a library's structure of the crystal, which a learned potential had relaxed. Their gap began at 3.91 Å. Once relaxed, they were pressed 1.2 Å closer and relaxed again, which led to the same energy, within 0.002 J/m².", "spins": "The spins began parallel. The cell's moment is 4.00 μB.", "k_mesh": [10, 10], "values": {"normal_stiffness_GPa_per_nm": 48.1, "breathing_mode_per_cm": 28.5, "breathing_mode_share_of_rigid_motion": 0.98, "shear_stiffness_GPa_per_nm": 11.9, "shear_modes_per_cm": [13.9, 14.6], "gap_between_outermost_nuclei_angstrom": 3.209, "nearest_atoms": "Se–Se", "nearest_distance_angstrom": 3.9, "work_of_separation_J_per_m2": 0.262, "rigid_pull_angstrom_and_J_per_m2": [[-0.3615, 0.0502], [-0.1815, 0.0104], [-0.0015, 0.0], [0.1785, 0.007], [0.3585, 0.0235], [0.5385, 0.0445], [0.7185, 0.0668], [0.8985, 0.0886], [1.0785, 0.1089]], "one_layer_as_it_lies_in_the_joint": {"method": "HSE06 without spin–orbit coupling", "band_gap_eV": 1.78}, "bilayer": {"method": "HSE06 without spin–orbit coupling", "band_gap_eV": 1.72}}, "structure_before_relaxing": {"lattice_angstrom": [[6.3831, 0.0, 0.0], [-3.1915, 5.5934, 0.0], [0.0, 0.0, 25.92]], "symbols": ["V", "Ag", "Se", "Se", "Se", "Se", "Se", "Se", "P", "P", "V", "Ag", "Se", "Se", "Se", "Se", "Se", "Se", "P", "P"], "positions_angstrom": [[0.0, 3.594, 9.259], [3.192, 1.917, 9.259], [0.828, 1.932, 7.513], [1.912, 3.832, 10.979], [-1.034, 5.317, 10.94], [-1.912, 3.832, 7.54], [1.034, 5.317, 7.579], [-0.828, 1.932, 11.005], [3.169, 5.553, 8.151], [-3.169, 5.553, 10.367], [2.029, 3.594, 16.661], [5.22, 1.917, 16.661], [2.857, 1.932, 14.915], [3.941, 3.832, 18.38], [0.995, 5.317, 18.341], [0.117, 3.832, 14.941], [3.063, 5.317, 14.98], [1.201, 1.932, 18.407], [-1.186, 5.553, 15.553], [-1.14, 5.553, 17.769]], "layer": [0, 0, 0, 0, 0, 0, 0, 0, 0, 0, 1, 1, 1, 1, 1, 1, 1, 1, 1, 1]}, "structure": {"lattice_angstrom": [[6.3165, 0.0, 0.0], [-3.1582, 5.5204, 0.0], [0.0, 0.0, 25.92]], "symbols": ["V", "Ag", "Se", "Se", "Se", "Se", "Se", "Se", "P", "P", "V", "Ag", "Se", "Se", "Se", "Se", "Se", "Se", "P", "P"], "positions_angstrom": [[-0.119, 3.556, 9.589], [3.339, 1.897, 9.592], [0.886, 1.885, 7.879], [1.939, 3.726, 11.238], [-1.039, 5.283, 11.285], [-1.909, 3.79, 7.835], [1.034, 5.277, 7.937], [-0.819, 1.894, 11.356], [3.149, 5.508, 8.489], [-3.135, 5.459, 10.695], [2.127, 3.556, 16.332], [4.985, 1.897, 16.329], [2.827, 1.894, 14.565], [3.917, 3.79, 18.087], [0.973, 5.277, 17.984], [0.069, 3.726, 14.683], [3.047, 5.283, 14.636], [1.122, 1.885, 18.042], [-1.174, 5.459, 15.227], [-1.141, 5.508, 17.433]], "layer": [0, 0, 0, 0, 0, 0, 0, 0, 0, 0, 1, 1, 1, 1, 1, 1, 1, 1, 1, 1]}, "run_times": ["r²SCAN+rVV10 relaxation of the lattice in the DFT code, 2 runs (20 atoms): 2,085 to 4,398 s each on 16 vCPUs (AMD EPYC, Intel Xeon).", "r²SCAN+rVV10 relaxation, 3 runs (10 to 20 atoms): 91 to 266 s each on 16 vCPUs (AMD EPYC).", "r²SCAN+rVV10 single points, 78 runs (20 atoms): 76 to 592 s each on 16 vCPUs (AMD EPYC, Intel Xeon).", "r²SCAN+rVV10 band edges, 4 runs (10 to 20 atoms): 62 to 131 s each on 16 vCPUs (AMD EPYC, Intel Xeon).", "HSE06 band edges, 2 runs (10 to 20 atoms): 400 to 709 s each on 16 vCPUs (AMD EPYC)."]}